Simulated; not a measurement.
{"formula": "BaZrSiO5", "space_group": "C2/c", "property": "effective masses", "method": {"name": "r²SCAN without spin–orbit coupling or phonons, as the bare bands' conductivity masses, averaged over each edge's carriers at 300 K", "program": "The DFT code and BoltzTraP2 26.3.1", "known_error": "In our tests against HSE06 with spin–orbit coupling, r²SCAN's mean masses were 8% off for the electrons of 12 semiconductors and 13% off for the holes of nine, which were mostly too light."}, "notes": ["A carrier's mass is the harmonic mean over directions.", "The distance to the next band is the least at one k-point, among the states within 0.1 eV of the edge.", "Coordinates of k are in the reciprocal axes of the conventional cell.", "The remaining notes are on the crystal's structure and ground state.", "The gap in r²SCAN is typically 20 to 30% too narrow, by our tests."], "values": {"electron_mass_mₑ": 1.4, "electron_masses_by_direction_mₑ": {"at 2° from c": 0.91, "at 2° from the normal to the bc plane": 1.8, "along b": 2.3}, "electron_density_of_states_mass_mₑ": 1.4, "effective_density_of_conduction_states_at_300_K_per_cm3": 4.1e+19, "conduction_bottom_at": "Γ", "distance_to_the_next_conduction_band_eV": 0.34, "hole_mass_mₑ": 2.9, "hole_masses_by_direction_mₑ": {"at 2° from the normal to the bc plane": 1.8, "at 2° from c": 2.6, "along b": 9.8}, "hole_density_of_states_mass_mₑ": 7.2, "effective_density_of_valence_states_at_300_K_per_cm3": 4.9e+20, "valence_top_at": "near k = (0.47, 0.01, −0.09)", "distance_to_the_next_valence_band_eV": 0.0}, "structure": {"cell": {"a": 7.049, "b": 9.432, "c": 7.565, "beta": 113.78}, "sites": [["Ba", "4e", 0, 0.335, 0.25], ["Zr", "4a", 0, 0, 0], ["Si", "4e", 0, 0.6879, 0.25], ["O", "4e", 0, 0.0684, 0.25], ["O", "8f", 0.0854, 0.2103, 0.6199], ["O", "8f", 0.1847, 0.4172, 0.8939]], "relaxed_in": "r²SCAN", "starting_structure": "a calculated one from the Alexandria database"}, "ground_state": {"method": "r²SCAN", "program": "dft", "energy_above_hull_meV_per_atom": 45, "magnetic_order": "none"}, "run_times": {"this_property": ["r²SCAN single point with band energies, 5 runs (16 atoms, 45 k-points): from 9 s (bands at 88 k-points) to 21 s (bands at 274 k-points) on 16 vCPUs (AMD EPYC), summing to 82 s.", "r²SCAN single point with band energies (16 atoms, 45 k-points, bands at 1 k-point): 9 s on 4 vCPUs (AMD EPYC).", "BoltzTraP2, band interpolation and Boltzmann transport (16 atoms, 8 bands, 608 irreducible k-points): 10 s on 4 vCPUs (AMD EPYC).", "Together these used 23 vCPU-minutes."]}}